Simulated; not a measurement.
{"formula": "VRhH", "space_group": "P4/mmm", "property": "relaxed structure and formation energy", "method": {"name": "r²SCAN", "program": "dft", "known_error": "On magnetic metals in our tests, it missed measured formation enthalpies by 0.08 eV per atom and volumes by 2% on average. Its competing phases and elements may have used any of our builds. Put on one zero, their energies agreed within 0.13 meV per atom in nine of ten, but about one magnetic run in fifty ended in another state."}, "notes": ["A learned potential took the relaxation's first steps, and DFT finished it. No distortion of lower symmetry was looked for, except any that an order of spins or orbitals brings, so the crystal may be unstable against one.", "The hull is built from a list of measured and predicted phases of these elements, in the same method. Most of those were relaxed by a learned potential and then loosely by DFT, which in a few left the potential's cell as it was.", "In our tests the cohesive energies of 22 transition metals missed by 0.4 eV per atom on average, and a compound carries its elements' errors in proportion.", "The states at the Fermi level are averaged over about 0.1 eV.", "The formation energy leaves out zero-point energy, which matters with so much hydrogen.", "The formation energy is relative to bcc V, fcc Rh and H₂ molecules.", "Our list of phases has no other structure of this formula, so none was compared."], "caution": "Some of these results are doubtful; see the notes after them.", "values": {"formation_energy_eV_per_atom": -0.334, "energy_above_hull_meV_per_atom": 22, "cohesive_energy_eV_per_atom": 4.48, "band_gap_eV": 0.0, "states_at_fermi_level_per_eV_per_atom": 0.41, "unenhanced_sommerfeld_coefficient_mJ_per_K2_per_mol_of_atoms": 0.96, "density_g_per_cm3": 8.9, "volume_Å3_per_atom": 9.63, "magnetic_order": "antiferromagnetic", "kind_of_order_is_decided_in_this_method": true, "net_moment_μB_per_formula_unit": 0.0, "dimensions_of_bonding": 3, "is_polar": false, "nearest_neighbours_Å": {"Rh–H": 1.9, "V–H": 1.95}, "neighbours": {"V": "4 H at 1.95 Å, 8 Rh at 2.72 Å and 4 V at 2.76 Å", "Rh": "2 H at 1.90 Å (180° apart), 8 V at 2.72 Å and 4 Rh at 2.76 Å", "H": "2 Rh at 1.90 Å and 4 V at 1.95 Å [HRh₂V₄ octahedron]"}, "lowest_mixture_of_other_formulas": [{"formula": "VH2", "space_group": "I4/mmm", "share_of_atoms": 0.5, "formation_energy_eV_per_atom": -0.282, "structure_is_from": "the Materials Project"}, {"formula": "VRh3", "space_group": "P6_3/mmc", "share_of_atoms": 0.333, "formation_energy_eV_per_atom": -0.424, "structure_is_from": "the Materials Project"}, {"formula": "VRh", "space_group": "Cmmm", "share_of_atoms": 0.167, "formation_energy_eV_per_atom": -0.442, "structure_is_from": "the Materials Project"}], "energy_above_that_mixture_meV_per_atom": 22}, "structure": {"cell": {"a": 2.76, "c": 3.793}, "sites": [["V", "1a", 0, 0, 0], ["Rh", "1d", 0.5, 0.5, 0.5], ["H", "1c", 0.5, 0.5, 0]], "relaxed_in": "r²SCAN", "before_relaxation": {"source": "a calculated one from the Open Quantum Materials Database", "space_group": "P4/mmm", "cell": {"a": 2.759, "c": 3.815}, "sites": [["V", "1a", 0, 0, 0], ["Rh", "1d", 0.5, 0.5, 0.5], ["H", "1c", 0.5, 0.5, 0]]}}, "notes_on_the_results": {"notes": ["Through its 4 H, V shares edges with 4 V, and corners with 4 V (V–H–V 180°). That count leaves out Rh.", "The VRh₃ in the mixture lies 9 meV per atom below a measured form, which is in space group Pm-3m (COD 1523066).", "The relaxed crystal is itself among the listed phases, one from OQMD.", "Only some starts reach its moments, and DFT often gives such a metal moments that the real one lacks, so this one's may not be real."]}, "run_times": {"relaxation_and_ground_state": ["The learned potential PET-OMat, first guess at the structure, which DFT may not use (3 atoms): 7 s on 4 vCPUs (AMD EPYC).", "r²SCAN single point, 13 runs: from 3 s (3 atoms, 294 k-points, spin-polarised) to 16 s (6 atoms, 600 k-points, spin-polarised, light settings) on 4 vCPUs, summing to 68 s.", "r²SCAN single point (6 atoms, 3,456 k-points, spin-polarised): 9 s on 16 vCPUs (Intel Xeon).", "r²SCAN relaxation, 5 runs (spin-polarised, 5 steps): from 6 s to 10 s (both of those: 3 atoms, 1,280 k-points) on 4 vCPUs, summing to 40 s.", "r²SCAN relaxation, 2 runs (3 atoms, 5 steps): 7 s (6,936 k-points) and 8 s (6,912 k-points) on 16 vCPUs (Intel Xeon).", "r²SCAN single point with band energies (6 atoms, 3,456 k-points, bands at 333 k-points, spin-polarised): 31 s on 16 vCPUs (Intel Xeon).", "Together these used 22 vCPU-minutes."]}}